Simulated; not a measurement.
{"property": "migration barrier, by several methods", "host": "In2O3", "host_structure": "bixbyite", "defect": "interstitial Au", "charge": 3, "unpaired_electrons": 0, "definition": "The highest point of the lowest path that was found on which the guest can travel without end in at least one direction, counted from the defect's lowest form (a form is a relaxed local minimum), at a fixed charge and spin. As for diffusion in equilibrium, the path needn't pass through that form, though a guest that starts there has to get out of it first. The guest may take a host atom's site while that atom stays beside it (within 3.3 Å for the lowest form, unless the path has a lower one, and about 4.7 Å on the way, or 0.3 Å more in the larger cell). It leaves out the energy to form the defect, and any trapping at others. That path is r²SCAN's, for travel in all three dimensions. A rough first look in r²SCAN tried the charges +3, +1 and −1. This one was taken as the lowest of those over part of the gap. It needn't be the stable one at a given Fermi level.", "in_every_method": "The structures are r²SCAN's, in fixed supercells on the host's r²SCAN lattice, and the other methods' values are at those. A method shares the doubts of those that it builds on. There is no zero-point, thermal or spin–orbit term, and the two functionals have no added dispersion term. The values are for supercells with no spin polarisation, and a state with opposite moments on two parts of the defect can be lower. A charged cell has a uniform background, and no correction, which would nearly cancel in a barrier.", "check_against_measurements": "The only measured barriers of interstitials in oxides were of H, Li and He in TiO₂, SnO₂ and In₂O₃. The methods agreed far better with each other than with those. The search can miss a lower form or path, which no later method would mend, and a measured barrier can include trapping or be along a harder direction.", "methods": [{"method": "r²SCAN", "program": "dft", "how": "Plane-wave PAW DFT, on the host's r²SCAN lattice, with the supercell fixed and all atoms free. Forms were relaxed from many starts and joined by climbing-image elastic bands, in r²SCAN at 420 eV, in 80 sites with one mean-value k-point. The search then went on from its low forms and hops in 320 sites with one mean-value k-point. In all it took 270 relaxations and 195 bands in r²SCAN. r²SCAN's barrier is from single points on the deciding structures, at 520 eV with 2×2×2 k-points. Those runs were made earlier, and aren't among the times below.", "known_error": "It missed 5 measured barriers in oxides by 0.42 eV on average (at worst 1.16 too low).", "barrier_eV": 1.44}, {"method": "HSE06", "program": "dft", "how": "r²SCAN's value, plus the change from r²SCAN to HSE06 in self-consistent single points, in 80 sites at 520 eV with one mean-value k-point.", "known_error": "It missed 5 measured barriers in oxides by 0.44 eV on average (at worst 1.17 too low).", "barrier_eV": 1.69}, {"method": "RPA+ on r²SCAN's orbitals", "program": "dft", "how": "r²SCAN's value, plus the change from r²SCAN to exact exchange with random-phase correlation and a local short-range correction, evaluated once on r²SCAN's orbitals. That is for the whole cell of 80 sites at 500 eV, without the cores' correlation, at the one k-point (½, ½, 0).", "known_error": "It missed 5 measured barriers in oxides by 0.47 eV on average (at worst 1.16 too low). Another k-point moved its change by up to 0.24 eV in a test with a small gap, and by 0.03 or less in four others.", "barrier_eV": 1.53, "each_run_with_its_scf": ["21.9 minutes on 32 vCPUs, with 21 GiB", "24.3 minutes on 32 vCPUs, with 21 GiB"]}, {"method": "RPA+ on HSE06's orbitals", "program": "dft", "how": "HSE06's value, plus the change from HSE06 to exact exchange with random-phase correlation and a local short-range correction, evaluated once on HSE06's orbitals. That is for the whole cell of 80 sites at 500 eV, without the cores' correlation, at the one k-point (½, ½, 0).", "known_error": "It missed 5 measured barriers in oxides by 0.47 eV on average (at worst 1.16 too low). Other k-points moved its change by up to 0.05 eV in five hops in Si and Ge.", "barrier_eV": 1.56, "each_run_with_its_scf": ["27.2 minutes on 32 vCPUs, with 30 GiB", "27.8 minutes on 32 vCPUs, with 30 GiB"]}, {"method": "CCSD(T) embedded in RPA+", "program": "dft", "how": "The value in RPA+ on HSE06's orbitals, plus the change when coupled cluster with singles, doubles and perturbative triples replaces it for 90 electrons on and around 1 Au, 1 In and 8 O, in the same cell and at the same k-point. It keeps about 8 to 11 virtual natural orbitals for each occupied one, with an MP2 correction for more. The rest of the crystal stays in RPA+.", "known_error": "It missed 5 measured barriers in oxides by 0.46 eV on average (at worst 1.13 too low). A larger region or more virtual orbitals moved it by up to 0.03 eV in five simple closed-shell hops.", "barrier_eV": 1.61, "each_run_with_its_scf_and_rpa": ["79.9 minutes on 60 vCPUs, with 69 GiB", "117.2 minutes on 60 vCPUs, with 68 GiB"]}], "warnings_in_those_runs": {"correlation_precision": "With these settings, the correlated method runs partly below double precision."}, "structures": {"about": "r²SCAN's places in the smaller cell, in Å, of the atoms near the change, at the minimum and then at the saddle, where like atoms are paired by nearness. The saddle needn't lie beside the minimum, so the arrows needn't show a single hop, and an atom's periodic image may be nearer to the guest than the place that is shown. A star marks CCSD(T)'s region.", "unit_cell_ang": [[10.157, 0.0, 0.0], [0.0, 10.157, 0.0], [0.0, 0.0, 10.157]], "supercell_ang": [[0.0, 10.157, 0.0], [10.157, 0.0, 0.0], [0.0, 0.0, -10.157]], "atoms": ["Au* 0.00 0.00 0.00 → -1.43 1.25 -0.37", "In* 1.06 2.31 1.12 → 0.98 1.18 0.45", "O* -1.27 -0.08 -1.52 → -1.53 -0.14 -1.78", "O* 1.32 0.07 1.54 → 1.53 -0.07 1.88", "O* -1.50 -0.36 1.28 → -1.45 -0.21 1.05", "O* 1.16 2.47 -0.98 → 1.13 2.50 -1.05", "O* 1.56 -0.39 -1.20 → 1.53 -0.29 -1.03", "O* -0.98 2.55 1.39 → -0.87 2.38 1.20", "O* 1.38 2.26 3.36 → 1.40 2.29 3.53", "O* 1.37 4.55 1.25 → 1.48 4.69 1.28", "O 3.51 2.69 1.23 → 3.67 2.69 1.25", "O -3.60 2.74 -1.12 → -3.49 2.67 -1.16", "In 2.77 3.90 -0.44 → 2.70 3.85 -0.28", "In -2.81 1.19 -2.43 → -3.00 1.12 -2.70", "In -0.31 4.05 2.89 → 0.06 3.82 2.69", "In 3.11 1.10 2.74 → 3.07 1.16 2.73", "In 0.06 -1.43 -2.58 → 0.13 -1.38 -2.43", "In -2.53 3.75 0.39 → -2.58 3.88 0.40", "In -2.58 -1.45 -0.31 → -2.58 -1.51 -0.36", "In 0.02 -1.43 2.67 → 0.07 -1.42 2.64", "O -0.90 -2.71 -1.06 → -0.90 -2.71 -1.05", "O -4.05 -0.03 -1.05 → -4.10 -0.06 -1.10", "In 2.68 -1.43 0.40 → 2.64 -1.45 0.42", "O 1.05 -2.71 1.19 → 1.01 -2.69 1.19", "O -3.75 2.29 1.63 → -3.66 2.34 1.60", "In -2.19 1.22 2.64 → -2.21 1.24 2.70", "O -1.25 2.26 -3.36 → -1.29 2.26 -3.41", "In 2.28 1.22 -2.50 → 2.30 1.21 -2.53"]}, "run_times": ["r²SCAN single point, in the DFT code, 2 runs (81 atoms): 10 to 14 s each on 16 vCPUs (AMD EPYC).", "HSE06 single point, in the DFT code, 2 runs (81 atoms): 51 to 55 s each on 16 vCPUs (AMD EPYC).", "RPA+ single point on r²SCAN's orbitals, in the DFT code, 2 runs (81 atoms): 1,312 to 1,457 s each on 32 vCPUs (AMD EPYC).", "RPA+ single point on HSE06's orbitals, in the DFT code, 2 runs (81 atoms): 1,631 to 1,668 s each on 32 vCPUs (AMD EPYC).", "CCSD(T) within RPA+ single point on HSE06's orbitals, in the DFT code, 2 runs (81 atoms): 4,796 to 7,030 s each on 60 vCPUs (AMD EPYC, Intel Xeon)."]}